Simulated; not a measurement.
{"formula": "Fe2SiS4", "space_group": "Pnma", "property": "Bader charges", "method": {"name": "r²SCAN, with Bader's analysis of the density", "program": "our DFT code", "known_error": "In our tests on over 100 crystals, our DFT code's and VASP's mean charges of an element differed by 0.01 e in the median, and by about 0.3 e at most, in perchlorates, where our DFT code's match a calculation with all the electrons."}, "notes": ["A Bader charge is not an oxidation state: in a salt it's usually smaller, and in an alloy it also counts how the atoms share the space.", "Our own script averages the atoms' charges, and gives any maximum of the density on a bond between two like atoms of a non-metal or metalloid to those atoms.", "The remaining notes are on the crystal's structure and ground state.", "r²SCAN's large moments can open a gap in a chalcogenide or pnictide of Fe, Co or Ni that is really a metal, as FeSe is, though a real gap may also be over twice as wide.", "r²SCAN can choose the wrong magnetic order, or give one to a crystal that really has none."], "caution": "The crystal's structure or ground state is in some doubt; see the notes after the results.", "structure": {"cell": {"a": 12.31, "b": 7.134, "c": 5.802}, "sites": [["Fe", "4a", 0, 0, 0], ["Fe", "4c", 0.2283, 0.25, 0.4886], ["Si", "4c", 0.4122, 0.25, 0.9092], ["S", "4c", 0.0717, 0.25, 0.7396], ["S", "4c", 0.4083, 0.25, 0.2741], ["S", "8d", 0.1661, 0.5144, 0.2518]], "relaxed_in": "r²SCAN", "starting_structure": "a measured one from the Crystallography Open Database"}, "values": {"mean_charges_e": {"Fe": 1.15, "Si": 2.66, "S": -1.24}, "mean_basin_volumes_Å3": {"Fe": 11.1, "Si": 5.9, "S": 24.8}}, "ground_state": {"method": "r²SCAN", "program": "our DFT code", "energy_above_hull_meV_per_atom": 37, "magnetic_order": "antiferromagnetic"}, "notes_on_the_results": {"notes": ["The remaining notes are on the crystal's structure and ground state.", "Learned potentials relaxed some other structures of this formula and put them higher, and DFT didn't calculate them, so one may still be lower."]}, "run_times": {"this_property": ["Our DFT code, r²SCAN single point with Bader charges (28 atoms, 80 k-points, spin-polarised): 70 s on 16 vCPUs (AMD EPYC)."]}}